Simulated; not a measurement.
{"formula": "LaNbO4", "space_group": "C2/c", "property": "orbital make-up of the electronic states", "method": {"name": "r²SCAN, with Löwdin's projections of the states", "program": "our DFT code", "known_error": "In our tests on 61 crystals, our DFT code and VASP agreed within 0.05 eV on a centre and 1 point on a share nine times in ten, but another choice of orbitals often changes a share by 10 to 60% of itself, and typically moves a centre by 0.1 eV, or by 0.3 for an early metal's d and 0.7 for a metal's p."}, "notes": ["Our DFT code projects the states on free atoms' orbitals, made orthogonal by Löwdin's method, and our own script averages over energy, so counts and shares are approximate.", "A shell's centre is the mean energy of the middle 80% of its filled states, over all its element's atoms, and its marks are the means around their 10% and 90% points. Its count includes its share of the bonds, so a formally empty shell has one too.", "What a shell has below the lowest energy that is counted, as in the 2s bands of N, O and F, is left out, so its count can be short.", "Energies are from the valence-band top, and states are counted down to −12 eV. A shell may have gaps between its marks, so its centre is a mean and needn't be a level. Weight in a distant band can pull a mark far out, and the centre too.", "The shares of the highest filled and the lowest empty state are means over any states that are degenerate with them. Those within 0.3 eV can differ, since a flatter band nearby can outweigh that state.", "The rest of the states lies in shells that aren't named, such as most elements' outer s, or in no orbital, as between the atoms. Most metals' empty p shells aren't projected on, so their neighbours' counts and shares take in part of that weight.", "The d shell of La is wide enough to take in part of the neighbours' states, so its weight in the filled states can be too high.", "The f shell of La is empty in the free atom, so its count is mixed in from other states, and its weight in the filled states depends much on the projection.", "r²SCAN puts the empty f levels of La too low, so their share of the lowest empty states can be too high.", "The remaining notes are on the crystal's structure and ground state.", "In a wide-gap oxide of Ti, V, Nb, Ta, Mo or W, the gap in r²SCAN is typically 0 to 15% below the measured edge of absorption, by our tests."], "values": {"filled_shells": {"La 5d": {"electrons_per_atom": 1.1, "centre_eV": -2.59, "lower_mark_eV": -3.8, "upper_mark_eV": -1.0}, "La 4f": {"electrons_per_atom": 0.2, "centre_eV": -1.61, "lower_mark_eV": -3.1, "upper_mark_eV": -0.5}, "Nb 4d": {"electrons_per_atom": 2.6, "centre_eV": -3.11, "lower_mark_eV": -3.9, "upper_mark_eV": -1.8}, "O 2p": {"electrons_per_atom": 4.8, "centre_eV": -1.86, "lower_mark_eV": -3.6, "upper_mark_eV": -0.4}}, "shares_within_0.3_eV_of_the_valence_band_top_percent": {"O 2p": 95, "La 5d": 1, "La 4f": 1, "Nb 4d": 1, "the rest": 3}, "shares_within_0.3_eV_of_the_conduction_band_bottom_percent": {"Nb 4d": 64, "O 2p": 15, "La 5d": 12, "La 4f": 6, "the rest": 3}, "shares_of_the_highest_filled_state_percent": {"O 2p": 97, "La 4f": 1, "the rest": 2}, "shares_of_the_lowest_empty_state_percent": {"Nb 4d": 64, "La 5d": 25, "O 2p": 6, "La 4f": 1, "the rest": 5}}, "structure": {"cell": {"a": 7.4, "b": 11.562, "c": 5.24, "beta": 131.51}, "sites": [["La", "4e", 0, 0.1287, 0.25], ["Nb", "4e", 0, 0.6069, 0.25], ["O", "8f", 0.1496, 0.2949, 0.6601], ["O", "8f", 0.2385, 0.4665, 0.1791]], "relaxed_in": "r²SCAN", "starting_structure": "a measured one from the Crystallography Open Database"}, "ground_state": {"method": "r²SCAN", "program": "our DFT code", "energy_above_hull_meV_per_atom": 0, "magnetic_order": "none"}, "run_times": {"this_property": ["Our DFT code, r²SCAN single point with density of states (12 atoms, 6×6×6 k-mesh, 12×12×12 k-mesh for the density of states): 23 s on 16 vCPUs (AMD EPYC)."]}}